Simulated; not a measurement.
{"material": "HfO2 with Mg on 3.12% of the cation sites and Nb on 6.25% of the cation sites, stress-free", "series": ["Fluorite oxides with 1 Mg on cation sites and 2 Nb on cation sites, in a cell of 32 formula units, stress-free: the host changes", "HfO2 with 1 X on cation sites and 2 Nb on cation sites, in a cell of 32 formula units, stress-free: the element X changes", "HfO2 with n Mg on cation sites and 2n Nb on cation sites, in a cell of 32 formula units, stress-free: the number n changes"], "method": "Plane-wave PAW DFT in our DFT code, with static nuclei, in a neutral periodic cell of 32 formula units, Hf29Nb2MgO64. Structures were searched with the learned potential PET-MAD, which also proposed the steps, and relaxed on r²SCAN+rVV10's forces at the k-point (¼, ¼, ¼). Values in r²SCAN, PBEsol and LDA are each relaxed again in that functional, on its own lattice, and HSE06's are single points on the r²SCAN+rVV10 structures. Energies, gaps and charges are taken on four k-points that include Γ, after a search for lower electronic states, which also tries spin in the main method, and in the others if the gap is narrow. A gap is between the last filled and the first empty level there, a defect's included. The smooth cutoff is centred at 570 eV, or 510 eV in HSE06. The cell's edges are free and its angles held, but for the monoclinic phase's own. The polar phase's long axis is a, its polar and spacer layers alternate along b, and its polar axis is c. Space groups are those of the pure oxides. Each phase was tested for a plateau by relaxing its atoms further, towards 0.001 eV/Å, and then its cell if they moved, and any fall of over 0.5 meV per formula unit was kept. The cations are in one fixed quasi-random arrangement. Coordinations are Hoppe's effective ones, with their weighted bond lengths. The search for the tetragonal phase leans against forms in which Hf and Zr lose their eighth bond, and of two searches for a sevenfold phase, one that keeps it whole is preferred to one that half collapses. Two cells' levels are lined up by the mean electrostatic potential at their O atoms. There is no vibrational, surface or interface energy.", "known_errors": ["The checks against measurements give mean differences, for r²SCAN+rVV10 unless another method is named. Our marks were set beforehand. A value's is in brackets, and changes between compositions or stresses have to be within 50% of their size, with 80% going the right way.", "The polar phase's lattice constants, against measured ones of HfO2 with Ce, Y or Zr and of ZrO2: 0.6% off on 16 values (mark 1%). This met our marks.", "The HSE06 gap, against a film of Hf0.5Zr0.5O2: 6% too high on 1 value (mark 10%). This met our marks.", "The tetragonal phase's energy over the monoclinic's at 0 K, against the heats of that change in hot HfO2 and ZrO2: 28% too high on 2 values (mark 30%); the change is 98% off. This missed our marks.", "Whether the dopants with which one lab found a high remanent polarisation (Y, La, Sr, Ba, Nd, Sm and Er) favour polar over monoclinic HfO2, at 6.25%, more than those with a low one (Al, Ga, In, Mg, Co and Ni): 42 of 42 pairs go the right way. This met our marks. The order within either group wasn't tested.", "Which way HfO2's phases move with more Y, Sr, Ba, Mg or Ce, against experiment: 5 of 6 go the right way. This met our marks. The wrong one is Mg's.", "Other dopants weren't checked, nor the effects of vacancies or strain.", "VASP's r²SCAN+rVV10 differs by 6% on 23 energies (of 36 meV per formula unit on average).", "In undoped crystals, on 33 energies (of 47 meV per formula unit on average), the differences from the RPA are 6% for r²SCAN+rVV10, 33% for r²SCAN, 13% for PBEsol, 35% for LDA and 50% for HSE06.", "A doped cell's stress-free phases are searched twice, the second time harder. So a lower form may remain.", "Another quasi-random arrangement of the dopants changed 84 energies between phases by 24% on average, and 28 meV per formula unit at most."], "energy_over_the_polar_phase_meV_per_formula_unit": {"monoclinic (P2₁/c)": {"r²SCAN+rVV10": -42.6, "r²SCAN": -59.4, "PBEsol": -58.7, "LDA": -47.8, "HSE06": -67.3, "methods_agree_on_the_sign": "yes"}, "antipolar orthorhombic (Pbca)": {"r²SCAN+rVV10": -18.6, "r²SCAN": -14.5, "PBEsol": -15.8, "LDA": -17.9, "HSE06": -11.9, "methods_agree_on_the_sign": "yes"}, "tetragonal (P4₂/nmc)": {"r²SCAN+rVV10": 63.7, "r²SCAN": 54.9, "PBEsol": 59.9, "LDA": 56.3, "HSE06": 56.0, "methods_agree_on_the_sign": "yes"}, "non-polar orthorhombic (Pbcn)": {"r²SCAN+rVV10": 54.6, "r²SCAN": 10.4, "PBEsol": 52.4, "LDA": 111.9, "HSE06": -14.7, "methods_agree_on_the_sign": "no"}}, "lowest_of_these": {"r²SCAN+rVV10": "monoclinic", "r²SCAN": "monoclinic", "PBEsol": "monoclinic", "LDA": "monoclinic", "HSE06": "monoclinic"}, "r²SCAN+rVV10_over_the_polar_phase_in_two_other_quasi_random_arrangements_searched_once_meV_per_formula_unit": [{"monoclinic": -44.0, "antipolar": -18.3, "tetragonal": 57.6, "Pbcn": 47.9}, {"monoclinic": -45.7, "antipolar": -16.9, "tetragonal": 60.7, "Pbcn": 50.5}], "changes": {"from": "HfO2, stress-free", "the monoclinic (P2₁/c) phase's energy over the polar phase's, in meV per formula unit": {"r²SCAN+rVV10": 1.6, "r²SCAN": 2.3, "PBEsol": 2.1, "LDA": 1.8, "HSE06": 2.0, "methods_agree_on_the_sign": "too close to tell"}, "the antipolar orthorhombic (Pbca) phase's energy over the polar phase's, in meV per formula unit": {"r²SCAN+rVV10": 1.2, "r²SCAN": 1.5, "PBEsol": 0.9, "LDA": 0.7, "HSE06": 1.5, "methods_agree_on_the_sign": "too close to tell"}, "the tetragonal (P4₂/nmc) phase's energy over the polar phase's, in meV per formula unit": {"r²SCAN+rVV10": -17.6, "r²SCAN": -27.8, "PBEsol": -15.4, "LDA": -12.0, "HSE06": -21.2, "methods_agree_on_the_sign": "yes"}, "the non-polar orthorhombic (Pbcn) phase's energy over the polar phase's, in meV per formula unit": {"r²SCAN+rVV10": -11.3, "r²SCAN": -10.0, "PBEsol": -10.2, "LDA": -11.1, "HSE06": -10.6, "methods_agree_on_the_sign": "yes"}, "the polar phase's gap, in eV": {"r²SCAN+rVV10": -1.49, "r²SCAN": -1.47, "PBEsol": -1.29, "LDA": -1.27, "HSE06": -1.54, "methods_agree_on_the_sign": "yes"}, "the polar phase's last filled and first empty levels, in eV": {"HSE06": [0.12, -1.42]}}, "phases": {"polar orthorhombic (Pca2₁)": {"search": "PET-MAD relaxed 51 starts, of which 51 kept this phase, and r²SCAN+rVV10 refined 2.", "r²SCAN+rVV10": {"a_b_c_A": [5.225, 5.004, 5.035], "volume_per_cation_site_A3": 32.91, "by_element": {"Nb": {"coordination": 6.6, "bond_A": 2.046, "bader_charge_e": 2.88}, "Hf": {"coordination": 6.7, "bond_A": 2.128, "bader_charge_e": 2.73}, "Mg": {"coordination": 6.3, "bond_A": 2.156, "bader_charge_e": 1.78}, "O": {"coordination": 3.4, "bond_A": 2.122, "bader_charge_e": -1.35}}, "mean_anion_shifts_from_fluorite_A": {"tetragonal_along_a": 0.353, "polar_along_c": 0.284, "antipolar_along_c": 0.287}, "rms_shift_from_the_pure_phase_A": 0.06}, "r²SCAN": {"a_b_c_A": [5.242, 5.016, 5.051]}, "PBEsol": {"a_b_c_A": [5.222, 5.004, 5.033]}, "LDA": {"a_b_c_A": [5.175, 4.964, 4.989]}, "gap_eV": {"r²SCAN+rVV10": 3.49, "r²SCAN": 3.51, "PBEsol": 3.09, "LDA": 3.1, "HSE06": 4.6}}, "monoclinic (P2₁/c)": {"search": "PET-MAD relaxed 51 starts, of which 51 kept this phase, and r²SCAN+rVV10 refined 2.", "r²SCAN+rVV10": {"a_b_c_A": [5.253, 5.077, 5.171], "angles_deg": [90.0, 90.0, 99.2], "volume_per_cation_site_A3": 34.03, "by_element": {"Nb": {"coordination": 6.6, "bond_A": 2.045, "bader_charge_e": 2.88}, "Hf": {"coordination": 6.7, "bond_A": 2.123, "bader_charge_e": 2.72}, "Mg": {"coordination": 6.3, "bond_A": 2.152, "bader_charge_e": 1.78}, "O": {"coordination": 3.4, "bond_A": 2.119, "bader_charge_e": -1.35}}}, "r²SCAN": {"a_b_c_A": [5.289, 5.1, 5.168], "angles_deg": [90.0, 90.0, 99.4]}, "PBEsol": {"a_b_c_A": [5.264, 5.084, 5.163], "angles_deg": [90.0, 90.0, 99.6]}, "LDA": {"a_b_c_A": [5.206, 5.035, 5.13], "angles_deg": [90.0, 90.0, 99.5]}, "gap_eV": {"r²SCAN+rVV10": 3.43, "r²SCAN": 3.4, "PBEsol": 3.0, "LDA": 3.04, "HSE06": 4.52}, "last_filled_and_first_empty_levels'_shifts_from_the_polar_phase_eV": {"HSE06": [0.01, -0.07]}}, "antipolar orthorhombic (Pbca)": {"search": "PET-MAD relaxed 51 starts, of which 51 kept this phase, and r²SCAN+rVV10 refined 2.", "r²SCAN+rVV10": {"a_b_c_A": [5.209, 4.978, 5.039], "volume_per_cation_site_A3": 32.67, "by_element": {"Nb": {"coordination": 6.6, "bond_A": 2.049, "bader_charge_e": 2.88}, "Hf": {"coordination": 6.8, "bond_A": 2.131, "bader_charge_e": 2.73}, "Mg": {"coordination": 6.6, "bond_A": 2.172, "bader_charge_e": 1.78}, "O": {"coordination": 3.4, "bond_A": 2.124, "bader_charge_e": -1.35}}}, "r²SCAN": {"a_b_c_A": [5.219, 4.993, 5.054]}, "PBEsol": {"a_b_c_A": [5.208, 4.978, 5.037]}, "LDA": {"a_b_c_A": [5.166, 4.936, 4.992]}, "gap_eV": {"r²SCAN+rVV10": 3.55, "r²SCAN": 3.54, "PBEsol": 3.16, "LDA": 3.18, "HSE06": 4.65}, "last_filled_and_first_empty_levels'_shifts_from_the_polar_phase_eV": {"HSE06": [-0.07, -0.02]}}, "tetragonal (P4₂/nmc)": {"search": "PET-MAD relaxed 51 starts, of which 51 kept this phase, and r²SCAN+rVV10 refined 7.", "r²SCAN+rVV10": {"a_b_c_A": [5.185, 5.043, 5.04], "volume_per_cation_site_A3": 32.95, "by_element": {"Nb": {"coordination": 4.4, "bond_A": 1.926, "bader_charge_e": 2.85}, "Hf": {"coordination": 6.6, "bond_A": 2.133, "bader_charge_e": 2.74}, "Mg": {"coordination": 5.6, "bond_A": 2.104, "bader_charge_e": 1.77}, "O": {"coordination": 3.2, "bond_A": 2.117, "bader_charge_e": -1.36}}, "rms_shift_from_the_pure_phase_A": 0.15, "share_of_Hf_and_Zr_with_eight_bonds_of_those_that_vacancies_allow": 0.93}, "r²SCAN": {"a_b_c_A": [5.222, 5.08, 5.056]}, "PBEsol": {"a_b_c_A": [5.177, 5.042, 5.039]}, "LDA": {"a_b_c_A": [5.1, 4.998, 4.997]}, "gap_eV": {"r²SCAN+rVV10": 3.83, "r²SCAN": 3.81, "PBEsol": 3.41, "LDA": 3.4, "HSE06": 4.95}, "last_filled_and_first_empty_levels'_shifts_from_the_polar_phase_eV": {"HSE06": [-0.19, 0.16]}}, "non-polar orthorhombic (Pbcn)": {"search": "PET-MAD relaxed 51 starts, of which 51 kept this phase, and r²SCAN+rVV10 refined 2.", "r²SCAN+rVV10": {"a_b_c_A": [5.706, 4.887, 5.19], "volume_per_cation_site_A3": 36.18, "by_element": {"Nb": {"coordination": 5.6, "bond_A": 1.982, "bader_charge_e": 2.91}, "Hf": {"coordination": 5.8, "bond_A": 2.078, "bader_charge_e": 2.74}, "Mg": {"coordination": 5.9, "bond_A": 2.101, "bader_charge_e": 1.77}, "O": {"coordination": 2.9, "bond_A": 2.072, "bader_charge_e": -1.36}}}, "r²SCAN": {"a_b_c_A": [5.734, 4.891, 5.208]}, "PBEsol": {"a_b_c_A": [5.709, 4.891, 5.187]}, "LDA": {"a_b_c_A": [5.636, 4.868, 5.134]}, "gap_eV": {"r²SCAN+rVV10": 3.99, "r²SCAN": 3.98, "PBEsol": 3.58, "LDA": 3.62, "HSE06": 5.08}, "last_filled_and_first_empty_levels'_shifts_from_the_polar_phase_eV": {"HSE06": [-0.3, 0.19]}}}, "r²SCAN+rVV10_structure_of_the_polar_phase": {"cell_A": [[10.449, 0.0, 0.0], [0.0, 10.008, 0.0], [0.0, 0.0, 10.07]], "fractional_positions": {"Nb": "0.0174 0.0083 0.9998; 0.5148 0.5111 0.4947", "Hf": "0.0162 0.0088 0.5007; 0.9865 0.2441 0.2491; 0.9817 0.2434 0.7514; 0.0201 0.5092 0.0040; 0.0197 0.5091 0.4962; 0.9875 0.7381 0.2481; 0.9856 0.7388 0.7469; 0.2348 0.0103 0.2512; 0.2347 0.0068 0.7523; 0.2686 0.2481 0.0076; 0.2634 0.2427 0.5032; 0.2320 0.5078 0.7480; 0.2651 0.7362 0.0039; 0.2661 0.7376 0.4933; 0.5153 0.0085 0.9991; 0.5152 0.0100 0.4993; 0.4828 0.2432 0.2472; 0.4828 0.2425 0.7501; 0.5146 0.5109 0.0008; 0.4817 0.7401 0.2486; 0.4816 0.7416 0.7490; 0.7337 0.0077 0.2498; 0.7326 0.0087 0.7492; 0.7658 0.2425 0.9988; 0.7659 0.2406 0.4991; 0.7356 0.5077 0.2490; 0.7333 0.5105 0.7492; 0.7645 0.7415 0.0020; 0.7683 0.7421 0.4996", "Mg": "0.2318 0.5017 0.2587", "O": "0.1336 0.1426 0.1240; 0.1165 0.1462 0.3765; 0.1333 0.1459 0.6290; 0.1090 0.1385 0.8797; 0.0661 0.4081 0.1772; 0.1835 0.4096 0.4420; 0.0622 0.4127 0.6830; 0.1828 0.4089 0.9264; 0.1262 0.6520 0.1214; 0.1192 0.6471 0.3748; 0.1331 0.6463 0.6239; 0.1176 0.6463 0.8732; 0.0627 0.9159 0.1767; 0.1837 0.9116 0.4307; 0.0653 0.9116 0.6834; 0.1812 0.9138 0.9386; 0.3848 0.1021 0.1265; 0.3674 0.1108 0.3763; 0.3829 0.1029 0.6272; 0.3640 0.1085 0.8770; 0.3201 0.3383 0.1817; 0.4399 0.3464 0.4389; 0.3148 0.3373 0.6846; 0.4364 0.3402 0.9314; 0.3879 0.6129 0.1197; 0.3757 0.5989 0.3763; 0.3860 0.6015 0.6200; 0.3659 0.6038 0.8716; 0.3138 0.8399 0.1840; 0.4322 0.8407 0.4296; 0.3136 0.8366 0.6801; 0.4305 0.8422 0.9273; 0.6340 0.1449 0.1246; 0.6172 0.1472 0.3754; 0.6317 0.1460 0.6248; 0.6169 0.1450 0.8743; 0.5681 0.4122 0.1815; 0.6807 0.4156 0.4363; 0.5620 0.4150 0.6754; 0.6842 0.4118 0.9289; 0.6356 0.6456 0.1264; 0.6153 0.6420 0.3768; 0.6307 0.6445 0.6217; 0.6157 0.6467 0.8747; 0.5664 0.9095 0.1791; 0.6828 0.9100 0.4300; 0.5660 0.9104 0.6801; 0.6846 0.9104 0.9304; 0.8886 0.1029 0.1208; 0.8666 0.1038 0.3741; 0.8816 0.1060 0.6249; 0.8678 0.1016 0.8769; 0.8138 0.3353 0.1825; 0.9306 0.3409 0.4295; 0.8125 0.3382 0.6829; 0.9320 0.3404 0.9307; 0.8810 0.6025 0.1248; 0.8675 0.6064 0.3736; 0.8827 0.6041 0.6238; 0.8666 0.6120 0.8746; 0.8169 0.8387 0.1820; 0.9349 0.8397 0.4327; 0.8162 0.8384 0.6824; 0.9384 0.8488 0.9358"}}, "notes_on_the_results": {"doubts": ["Of the Hf and Zr that could have eight bonds in the tetragonal cell, fewer keep them in r²SCAN (38%) than in r²SCAN+rVV10 (93%). So that cell has distorted there, and part of the difference between the functionals is one of structure."]}, "run_times": ["one phase's search with PET-MAD, and its r²SCAN+rVV10 relaxations in our DFT code, 20 runs (96 atoms): 142 to 657 s each on 8 vCPUs (AMD EPYC, AMD EPYC 9755, Intel Xeon, Intel Xeon 6975P-C).", "tighter r²SCAN+rVV10 relaxations of the phases in our DFT code, 15 runs (96 atoms): 68 to 116 s each on 8 vCPUs (AMD EPYC 9755, Intel Xeon 6975P-C).", "r²SCAN+rVV10 single points in our DFT code, with a search for lower electronic states and Bader charges (96 atoms): 2,090 s on 8 vCPUs (AMD EPYC 9755).", "the phases, bands and saddle relaxed again in r²SCAN, in our DFT code, with steps from PET-MAD (96 atoms): 3,386 s on 8 vCPUs (AMD EPYC 9755).", "tighter r²SCAN relaxations of the phases in our DFT code (96 atoms): 374 s on 8 vCPUs (AMD EPYC 9755).", "r²SCAN single points in our DFT code, with a search for lower electronic states (96 atoms): 1,027 s on 8 vCPUs (AMD EPYC 9755).", "the phases, bands and saddle relaxed again in PBEsol, in our DFT code, with steps from PET-MAD (96 atoms): 1,640 s on 8 vCPUs (AMD EPYC 9755).", "tighter PBEsol relaxations of the phases in our DFT code (96 atoms): 320 s on 8 vCPUs (AMD EPYC 9755).", "PBEsol single points in our DFT code, with a search for lower electronic states (96 atoms): 301 s on 8 vCPUs (AMD EPYC 9755).", "the phases, bands and saddle relaxed again in LDA, in our DFT code, with steps from PET-MAD (96 atoms): 1,743 s on 8 vCPUs (AMD EPYC 9755).", "tighter LDA relaxations of the phases in our DFT code (96 atoms): 319 s on 8 vCPUs (AMD EPYC 9755).", "LDA single points in our DFT code, with a search for lower electronic states (96 atoms): 242 s on 8 vCPUs (AMD EPYC 9755).", "HSE06 single points in our DFT code, with a search for lower electronic states, 2 runs (96 atoms): 78 to 90 s each on one H100.", "r²SCAN+rVV10 single points in our DFT code, with a search for lower electronic states, 3 runs (96 atoms): 266 to 403 s each on 8 vCPUs (AMD EPYC 9755)."]}